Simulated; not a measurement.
{"formula": "NaAg3O2", "space_group": "Ibam", "property": "band gap under pressure", "method": {"name": "r²SCAN, from cells of slightly less and more volume with the shape and atoms relaxed, at 0 K", "program": "dft", "known_error": "In our tests of r²SCAN on nine mostly stiff crystals without moments, the gap's dE/d ln V was on average 1.0 eV from the measured one and its dE/dP 7 meV per GPa, though a soft crystal's error per GPa can be many times that."}, "notes": ["The remaining notes are on the crystal's structure and ground state.", "r²SCAN puts Cu's and Ag's filled d levels too high, so such a compound's gap is typically 0.8 to 1.5 eV too narrow, and can close."], "caution": "Some of these results are doubtful; see the notes after them.", "values": {"gap_slope_with_pressure_meV_per_GPa": 8.1, "gap_slope_with_log_volume_eV": -0.55, "least_direct_gap_slope_with_log_volume_eV": -0.55, "hydrostatic_bulk_modulus_GPa": 67.7}, "structure": {"cell": {"a": 6.115, "b": 10.451, "c": 5.953}, "sites": [["Na", "4a", 0, 0, 0.25], ["Ag", "4d", 0.5, 0, 0], ["Ag", "8e", 0.25, 0.25, 0.25], ["O", "8j", 0.2107, 0.1103, 0]], "relaxed_in": "r²SCAN", "starting_structure": "a measured one from the Crystallography Open Database"}, "ground_state": {"method": "r²SCAN", "program": "dft", "energy_above_hull_meV_per_atom": 0, "band_gap_eV": 0.94, "magnetic_order": "none"}, "notes_on_the_results": {"notes": ["With 2% less and more volume (steps of 0.02 in ln V), and the shape and atoms relaxed, the pressure changes by +1.42 and −1.29 GPa, which is a bulk modulus of 67.7 GPa. Each 1% of volume changes a by 0.59%, b by 0.20% and c by 0.21%.", "The r²SCAN gap changes by +11 meV when squeezed and by −11 meV when stretched, so dE/d ln V is −0.55 eV and dE/dP is 8.1 meV per GPa.", "The gap stays direct, so the least direct gap has nearly the same slope.", "A slope of under 1 eV in the volume is within the method's error, so even its sign is unsure."]}, "run_times": {"this_property": ["r²SCAN relaxation in a fixed cell, 8 runs (12 atoms, 200 k-points): from 9 s (1 step) to 14 s (3 steps) on 16 vCPUs (AMD EPYC), summing to 97 s.", "r²SCAN single point with band energies, 3 runs (12 atoms, 128 k-points, bands at 55 k-points): 20 to 21 s each on 4 vCPUs (AMD EPYC), summing to 61 s.", "Together these used 30 vCPU-minutes."]}}